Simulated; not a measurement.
{"formula": "La10Se19", "space_group": "P4_2/n", "property": "point defect", "of": {"defect": "I on Se's site", "site": ["Se", "2a", 0.25, 0.25, 0.25]}, "method": {"name": "r²SCAN+rVV10 supercell at one k-point, searched from several starting structures in PBEsol, corrected for its size, and set against HSE06's band edges", "program": "VASP 6.6.1, with our DFT code for the band edges and the permittivity, and pydefect 0.10.1 for the correction"}, "notes": ["Charges from +1 to −1 were calculated, in a supercell of 58 atoms whose images lie 9.5 Å apart. There, at one mean-value k-point, away from Γ, VASP relaxed twelve defect structures with PBEsol, and then, with r²SCAN+rVV10, the best at each charge that the defect held. A relaxation stops, often at its first step in the second functional, once it is predicted to gain under 4 meV more in the first or 8 meV in the second, and that gain is counted. One that runs out of steps may have up to 50 meV left. The size correction (after Kumagai and Oba) uses a static permittivity of 16 to 29 by axis. Of three sites it is on the one that is lowest at a charge of +1, by 0.17 and 0.36 eV in PBEsol. Its other charges were started only there, and on another site its levels may differ. Of the six sites that Se has, only three were calculated.", "I₂ is taken as no richer than at 1000 K and 1 bar, and all else is at 0 K.", "Only the nearest neighbours are listed, so longer bonds may be left out."], "caution": "Some of these results are doubtful; see the notes after them.", "structure": {"origin_choice": 2, "cell": {"a": 9.462, "c": 17.107}, "sites": [["La", "4e", 0.75, 0.25, 0.1153], ["La", "8g", 0.043, 0.1528, 0.3795], ["La", "8g", 0.0543, 0.1482, 0.8964], ["Se", "2a", 0.25, 0.25, 0.25], ["Se", "4e", 0.75, 0.25, 0.4341], ["Se", "8g", 0.028, 0.6786, 0.2504], ["Se", "8g", 0.0486, 0.1522, 0.0736], ["Se", "8g", 0.0525, 0.1488, 0.5631], ["Se", "8g", 0.0708, 0.6145, 0.7492]], "relaxed_in": "r²SCAN+rVV10", "starting_structure": "a calculated one from the Materials Project"}, "values": {"host_band_gap_eV": 1.05, "stable_charges": [1, 0], "transition_levels": [{"charges": "+1/0", "above_valence_band_eV": 1.04, "below_conduction_band_eV": 0.01, "kind": "shallow donor"}], "formation_energy_with_fermi_level_at_valence_band_top_eV": {"+1": 0.33, "0": 1.36}, "formation_energy_with_fermi_level_in_mid_gap_eV": 0.85, "growth_for_these_energies": {"favours_the_defect": "most", "chemical_potentials_from_elements_at_0_K_eV": {"I": -1.06, "Se": -0.52}, "in_equilibrium_with": ["I₂ gas at 1000 K and 1 bar", "solid La₂Se₃ (structure by analogy)"]}}, "ground_state": {"method": "r²SCAN+rVV10", "program": "our DFT code", "energy_above_hull_meV_per_atom": 0, "magnetic_order": "none"}, "notes_on_the_results": {"notes": ["Aligned by the mean electrostatic potential, HSE06's valence-band top lies 0.20 eV below r²SCAN+rVV10's, and its conduction-band bottom 0.06 eV above r²SCAN+rVV10's, whose gap is 0.79 eV with the supercell's settings. Unless it is said below, a deep level stays put while those edges move, so its depth changes by that edge's shift.", "The level (+1/0) is shallow: no deeper state of its electron was found by a search that began in PBEsol, and a hydrogen-like model with a calculated band mass of 0.43 free-electron masses binds it by roughly 0.01 eV.", "At a charge of +1, it has 4 La at 3.25 Å and 8 Se at 3.36 to 3.68 Å, where Se had 4 La at 3.10 Å and 8 Se at 3.29 to 3.69 Å.", "Much of the conduction-band bottom lies on La, whose 4f levels r²SCAN+rVV10 misplaces, so the defect's levels are less sure than usual. At a charge of −1 the extra electrons spread widely from each of the search's usual starting structures that settled in PBEsol, whose conduction band lies too low. So four distorted starting structures were relaxed again at a k-point where that band lies 0.37 eV higher. The lowest structure that kept those electrons localised wasn't the best at that charge back at the usual k-point. A DX centre isn't ruled out.", "With the Fermi level at the valence-band top, the formation energy is 3.18 eV at a charge of −1. By these runs that charge is never stable, and in a larger cell the defect may not keep it.", "The remaining notes are on the crystal's structure and ground state.", "At its size, the gap in r²SCAN+rVV10 is typically 20 to 40% too narrow, by our tests, and can be under half the real one."], "on_the_method": {"known_error": "Twenty donors' levels were 0.15 eV from measured ones on average, but the seven deeper than 0.1 eV were 0.4 off and the worst 1.4; formation energies were 0.5 eV off for Schottky and Frenkel pairs, nearly all in halides, and a like calculation of neutral oxygen vacancies was 0.8 eV off."}}, "run_times": {"this_property": ["Our DFT code, r²SCAN single point, 2 runs (58 atoms): 16 s (8 k-points) and 30 s (36 k-points) on 16 vCPUs (AMD EPYC).", "Our DFT code, r²SCAN single point with band energies, 6 runs (58 atoms, 18 k-points): from 30 s (bands at 4 k-points) to 71 s (bands at 25 k-points) on 16 vCPUs, summing to 5.2 min.", "Our DFT code, HSE06 single point with band energies (58 atoms, 4 k-points, bands at 2 k-points): 34 min on 32 vCPUs (AMD EPYC).", "Our DFT code, r²SCAN DFPT Γ-point phonons, permittivity and Born charges with their ground state (58 atoms, 18 k-points, further k-points of its own for the field's response): 15 min on 16 vCPUs (AMD EPYC).", "pydefect, finite-size charge corrections, 13 runs: 2 to 4 s each on 4 vCPUs (AMD EPYC), summing to 37 s.", "Its runs, timed or not, include those on the perfect crystal, and any on an element, but not those behind its hull of competing phases."]}}